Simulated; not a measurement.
{"material": "amorphous Si₀.₈Ti₀.₂O₁.₇₁N₀.₁₉ on 4H-SiC", "family": "amorphous insulators on GaN and silicon carbide", "design": {"channel": "4H-SiC", "host": "Si", "guest": "Ti", "share": 0.2, "nitrogen": 0.1}, "what": "one cell of amorphous Si₀.₈Ti₀.₂O₁.₇₁N₀.₁₉", "formula": "Ti8N8O68Si32", "method": "Quenched from the melt with the learned potential PET-MAD, which also gave the vibrations, and relaxed with its cell in r²SCAN (our DFT code). The gap with vibrations is from one snapshot, so its difference from the gap at rest is noisy. A gap is at Γ. It passes over one filled level for every 20 anions, and up to as many empty ones that are spread over fewer than ten atoms. The optical permittivity is from r²SCAN in VASP.", "check_against_measurements": {"summary": "Barriers for holes were compared with 18 photoemission values from three groups, mostly of simple oxides on GaN. A change of insulator within one group's values was 0.63 eV off, against 1.03 eV for predicting no change, but among the metal oxides alone it was hardly better than predicting no change. Barriers for electrons failed the same check (1.6 eV off, no better than no change), and oxynitrides, the interface's own dipole and the other properties are unchecked.", "properties": {"barrier for holes": {"bar": "missed, with an error in a change of 0.63 eV, where 0.5 was allowed and predicting no change gives 1.03", "least_change_taken_as_resolved": "0.65 eV"}}, "failed": {"barrier for electrons": "an error in a change of 1.63 eV, against a bar of 0.50 and 1.60 for predicting no change"}}, "known_limit": "Against 12 measured cases on GaN and SiC, ten of this method's conduction edges were within about 0.8 eV, as often high as low. MgO's was about 3 eV too low, and that of an oxide of Al and Ti 1.5 eV too high. So a change in the barrier for electrons between insulators was no better than predicting none.", "caveats": ["By our own rule, a cell is partly crystallised if its cations' strongest Bragg peak is over half a perfect crystal's. Glassy ones have 0.15 to 0.4 of it, and some lie between.", "The hybrid's gaps of these glasses can miss those of real films by about 2 eV either way. Silica's is 9.9 eV against a measured 8.9 (Afanas'ev and Stesmans, 2000), and MgO's barriers on GaN are 2.3 eV for holes and 0.1 for electrons, against a measured 1.2 and 2.8 (Supardan and colleagues, 2019)."], "quench_ps": 13.8, "partly_crystallised": false, "density_g_cm3": 2.579, "optical_permittivity_zz": 2.706, "gap_ev": {"r2scan": 3.815, "hse06": 5.058, "dielectric_dependent_pbe0": 7.032, "dielectric_dependent_pbe0_with_vibrations": 6.959}, "cations": {"Si": {"anions_around": 4.0, "median_bond_angstrom": 1.626}, "Ti": {"anions_around": 5.25, "median_bond_angstrom": 1.903}}, "largest_force_left_ev_angstrom": 0.035, "structure_from_learned_potential": {"lattice_angstrom": [[11.717, 0.0, 0.0], [0.0, 11.717, 0.0], [0.0, 0.0, 11.717]], "sites_fractional": [["O", 0.9576, 0.92, 0.7974], ["Si", 0.2488, 0.7673, 0.358], ["N", 0.5414, 0.1326, 0.8812], ["O", 0.6796, 0.252, 0.5726], ["Si", 0.9351, 0.4811, 0.6488], ["O", 0.1256, 0.8738, 0.0136], ["Ti", 0.7747, 0.1551, 0.1986], ["O", 0.8385, 0.7233, 0.7001], ["Si", 0.0678, 0.8733, 0.7283], ["O", 0.5658, 0.5561, 0.0044], ["O", 0.0826, 0.1587, 0.5413], ["Si", 0.9626, 0.3444, 0.0743], ["O", 0.3293, 0.7076, 0.4517], ["Ti", 0.3004, 0.0128, 0.2983], ["O", 0.2434, 0.0165, 0.1509], ["O", 0.7435, 0.8097, 0.1721], ["Si", 0.4054, 0.7689, 0.5513], ["Si", 0.7729, 0.286, 0.6655], ["N", 0.7367, 0.2653, 0.8063], ["Ti", 0.1205, 0.5214, 0.0813], ["O", 0.1227, 0.7105, 0.3482], ["O", 0.1003, 0.2805, 0.3575], ["O", 0.6083, 0.9071, 0.993], ["O", 0.6965, 0.0313, 0.1454], ["O", 0.4378, 0.5807, 0.236], ["Ti", 0.7457, 0.7609, 0.3276], ["O", 0.3143, 0.816, 0.6456], ["O", 0.8299, 0.4501, 0.3201], ["Si", 0.9111, 0.7274, 0.5783], ["O", 0.9802, 0.8623, 0.2604], ["O", 0.0193, 0.8173, 0.6087], ["Si", 0.6909, 0.4784, 0.3066], ["O", 0.4535, 0.2822, 0.4815], ["O", 0.454, 0.2385, 0.6981], ["O", 0.9238, 0.3234, 0.9428], ["O", 0.0657, 0.4818, 0.2743], ["O", 0.6203, 0.4036, 0.3937], ["Si", 0.5426, 0.9548, 0.4089], ["Ti", 0.2016, 0.6209, 0.7956], ["N", 0.3618, 0.6147, 0.8116], ["O", 0.4508, 0.3878, 0.1323], ["Si", 0.4095, 0.7231, 0.8997], ["Si", 0.8616, 0.6486, 0.8153], ["O", 0.2661, 0.134, 0.3912], ["Si", 0.929, 0.5113, 0.2515], ["Si", 0.1309, 0.157, 0.4129], ["Ti", 0.5807, 0.9738, 0.8558], ["O", 0.9525, 0.5918, 0.5641], ["O", 0.6835, 0.6186, 0.3251], ["O", 0.3384, 0.8362, 0.8676], ["O", 0.4223, 0.4542, 0.633], ["Si", 0.6109, 0.6053, 0.8832], ["O", 0.5816, 0.348, 0.9684], ["O", 0.8128, 0.4177, 0.6391], ["Si", 0.6347, 0.2372, 0.9103], ["Si", 0.1705, 0.4222, 0.5934], ["O", 0.7285, 0.9757, 0.8033], ["O", 0.5713, 0.532, 0.7731], ["O", 0.1909, 0.5311, 0.6747], ["O", 0.8408, 0.765, 0.4663], ["Si", 0.0254, 0.7339, 0.2532], ["Si", 0.4558, 0.5657, 0.7042], ["O", 0.1402, 0.0861, 0.9526], ["Si", 0.4298, 0.1338, 0.7847], ["Si", 0.3542, 0.6607, 0.1536], ["N", 0.2684, 0.544, 0.1268], ["N", 0.0371, 0.3762, 0.6274], ["O", 0.1173, 0.7605, 0.799], ["O", 0.7378, 0.2004, 0.0039], ["O", 0.6643, 0.4473, 0.1713], ["O", 0.7458, 0.6133, 0.8793], ["O", 0.2388, 0.9006, 0.3849], ["O", 0.5462, 0.7299, 0.8698], ["Si", 0.3627, 0.4632, 0.2045], ["Si", 0.1733, 0.1, 0.8198], ["N", 0.4399, 0.992, 0.7495], ["O", 0.3964, 0.7146, 0.0363], ["O", 0.2601, 0.3172, 0.6048], ["O", 0.0213, 0.0361, 0.1297], ["O", 0.8305, 0.9206, 0.9937], ["Si", 0.8377, 0.224, 0.9048], ["O", 0.901, 0.2571, 0.1574], ["Si", 0.8526, 0.9759, 0.8686], ["Si", 0.4007, 0.3209, 0.6008], ["O", 0.4488, 0.9761, 0.3056], ["Si", 0.1371, 0.0035, 0.0618], ["N", 0.1377, 0.5915, 0.9377], ["Si", 0.5685, 0.4353, 0.0735], ["O", 0.1005, 0.3647, 0.0704], ["O", 0.9293, 0.4808, 0.1137], ["O", 0.4784, 0.6696, 0.6143], ["O", 0.9163, 0.649, 0.2754], ["Si", 0.1582, 0.4037, 0.3464], ["O", 0.5813, 0.0789, 0.4494], ["O", 0.4786, 0.8756, 0.5064], ["Si", 0.0232, 0.2303, 0.6437], ["O", 0.9255, 0.7179, 0.9165], ["O", 0.8877, 0.2065, 0.6499], ["O", 0.8999, 0.1052, 0.8828], ["O", 0.0855, 0.1866, 0.7589], ["Ti", 0.0673, 0.738, 0.9673], ["O", 0.6436, 0.8662, 0.3689], ["O", 0.303, 0.7617, 0.2301], ["Si", 0.7191, 0.9125, 0.081], ["O", 0.6819, 0.2176, 0.295], ["O", 0.9385, 0.5392, 0.7769], ["Si", 0.9812, 0.0028, 0.2573], ["O", 0.2994, 0.1563, 0.8256], ["O", 0.0732, 0.0517, 0.3464], ["O", 0.0668, 0.6853, 0.1281], ["Ti", 0.6017, 0.2428, 0.4389], ["O", 0.8617, 0.0578, 0.2883], ["O", 0.1757, 0.47, 0.4645], ["Si", 0.3201, 0.9093, 0.7483], ["O", 0.2847, 0.3906, 0.2908], ["N", 0.1823, 0.9695, 0.7465]]}, "structure_after_r2scan": {"lattice_angstrom": [[11.921, 0.018, -0.006], [0.018, 11.61, 0.043], [-0.006, 0.043, 11.547]], "sites_fractional": [["O", 0.9581, 0.9265, 0.7961], ["Si", 0.2432, 0.7662, 0.3592], ["N", 0.5445, 0.1255, 0.8765], ["O", 0.6858, 0.2477, 0.5693], ["Si", 0.936, 0.4846, 0.6501], ["O", 0.126, 0.8782, 0.015], ["Ti", 0.778, 0.1566, 0.1981], ["O", 0.841, 0.7302, 0.7011], ["Si", 0.0653, 0.8794, 0.7245], ["O", 0.5675, 0.5568, 0.0019], ["O", 0.082, 0.1599, 0.5471], ["Si", 0.9616, 0.348, 0.0676], ["O", 0.3235, 0.7021, 0.4514], ["Ti", 0.2983, 0.0126, 0.3035], ["O", 0.2415, 0.0189, 0.1551], ["O", 0.7498, 0.8096, 0.1767], ["Si", 0.3994, 0.7621, 0.5514], ["Si", 0.7762, 0.2877, 0.6624], ["N", 0.733, 0.2677, 0.8031], ["Ti", 0.1247, 0.5244, 0.073], ["O", 0.1202, 0.7085, 0.3471], ["O", 0.0981, 0.2799, 0.3591], ["O", 0.6145, 0.9032, 0.9971], ["O", 0.7007, 0.032, 0.1461], ["O", 0.4302, 0.5801, 0.2445], ["Ti", 0.7418, 0.7596, 0.3316], ["O", 0.308, 0.8041, 0.6491], ["O", 0.8303, 0.4468, 0.3143], ["Si", 0.9119, 0.7335, 0.5777], ["O", 0.9839, 0.8629, 0.2563], ["O", 0.0162, 0.827, 0.6024], ["Si", 0.6933, 0.4748, 0.3039], ["O", 0.4546, 0.2838, 0.474], ["O", 0.4501, 0.2185, 0.6857], ["O", 0.9186, 0.3284, 0.9358], ["O", 0.0623, 0.479, 0.2703], ["O", 0.6246, 0.4012, 0.3949], ["Si", 0.5364, 0.951, 0.4114], ["Ti", 0.218, 0.6367, 0.7909], ["N", 0.3739, 0.6022, 0.8178], ["O", 0.4492, 0.39, 0.1332], ["Si", 0.4124, 0.7151, 0.9038], ["Si", 0.8616, 0.6538, 0.8184], ["O", 0.2624, 0.1332, 0.3982], ["Si", 0.9284, 0.5105, 0.2467], ["Si", 0.1292, 0.1562, 0.4172], ["Ti", 0.5841, 0.964, 0.8572], ["O", 0.9551, 0.5977, 0.5657], ["O", 0.6849, 0.6153, 0.3227], ["O", 0.3193, 0.8122, 0.8671], ["O", 0.4349, 0.4422, 0.6421], ["Si", 0.6146, 0.6132, 0.8828], ["O", 0.5722, 0.3441, 0.9649], ["O", 0.8173, 0.4191, 0.632], ["Si", 0.6319, 0.2356, 0.9068], ["Si", 0.1732, 0.4286, 0.5949], ["O", 0.7293, 0.9715, 0.8032], ["O", 0.5846, 0.5395, 0.7691], ["O", 0.1998, 0.5394, 0.6741], ["O", 0.8398, 0.7683, 0.4646], ["Si", 0.0247, 0.7321, 0.25], ["Si", 0.4635, 0.5589, 0.7069], ["O", 0.1431, 0.0918, 0.9551], ["Si", 0.4297, 0.1227, 0.785], ["Si", 0.3526, 0.6623, 0.1576], ["N", 0.2688, 0.5462, 0.1252], ["N", 0.0416, 0.3828, 0.6322], ["O", 0.1104, 0.7629, 0.7925], ["O", 0.7339, 0.2046, 0.004], ["O", 0.6617, 0.442, 0.1683], ["O", 0.746, 0.6294, 0.8855], ["O", 0.2351, 0.8998, 0.3911], ["O", 0.5444, 0.7376, 0.8685], ["Si", 0.3592, 0.4628, 0.2056], ["Si", 0.1776, 0.1023, 0.821], ["N", 0.4349, 0.9767, 0.7619], ["O", 0.406, 0.716, 0.0428], ["O", 0.2631, 0.3228, 0.6021], ["O", 0.0231, 0.0427, 0.1317], ["O", 0.8337, 0.9202, 0.9952], ["Si", 0.8324, 0.2282, 0.9038], ["O", 0.9024, 0.2588, 0.1526], ["Si", 0.8523, 0.9776, 0.868], ["Si", 0.4014, 0.3151, 0.597], ["O", 0.4444, 0.9745, 0.307], ["Si", 0.1373, 0.008, 0.0651], ["N", 0.1477, 0.5994, 0.9306], ["Si", 0.5652, 0.4335, 0.071], ["O", 0.0972, 0.3683, 0.0605], ["O", 0.9277, 0.4839, 0.1069], ["O", 0.4748, 0.6626, 0.6113], ["O", 0.9168, 0.6483, 0.2736], ["Si", 0.155, 0.4038, 0.3451], ["O", 0.5779, 0.0751, 0.4517], ["O", 0.4692, 0.8726, 0.5095], ["Si", 0.0255, 0.2357, 0.6489], ["O", 0.9284, 0.7209, 0.9194], ["O", 0.8924, 0.2109, 0.656], ["O", 0.8947, 0.1084, 0.8849], ["O", 0.0901, 0.1916, 0.7638], ["Ti", 0.0698, 0.7439, 0.9618], ["O", 0.6348, 0.8604, 0.3719], ["O", 0.2977, 0.7651, 0.2298], ["Si", 0.7251, 0.9121, 0.0837], ["O", 0.6837, 0.2159, 0.2948], ["O", 0.93, 0.5391, 0.7809], ["Si", 0.9823, 0.0041, 0.2592], ["O", 0.3037, 0.1531, 0.8283], ["O", 0.0712, 0.0499, 0.3526], ["O", 0.0676, 0.6826, 0.1238], ["Ti", 0.6023, 0.2404, 0.438], ["O", 0.8639, 0.0587, 0.2899], ["O", 0.1727, 0.4743, 0.4623], ["Si", 0.3142, 0.9003, 0.7524], ["O", 0.2792, 0.3879, 0.289], ["N", 0.1828, 0.9705, 0.7462]]}, "run_times": ["r²SCAN and HSE06 on the channel's crystal in our DFT code (8 atoms): 8 s on 16 vCPUs (Intel Xeon).", "melt, quench and vibrations of the glass with PET-MAD, 6 runs (116 atoms): 2,561 to 2,648 s each on 4 vCPUs (AMD EPYC).", "r²SCAN relaxation of the glass in our DFT code, 6 runs (116 atoms): 139 to 370 s each on 16 vCPUs (Intel Xeon).", "levels of the glass in our DFT code, once with HSE06 and twice with dielectric-dependent PBE0, 6 runs (116 atoms): 276 to 743 s each on 16 vCPUs (Intel Xeon).", "melt and quench of the insulator on the channel with PET-MAD, 10 runs (281 atoms): 1,237 to 2,406 s each on 16 vCPUs (AMD EPYC).", "r²SCAN relaxation of the stack in our DFT code, 10 runs (377 atoms): 210 to 534 s each on 16 vCPUs (Intel Xeon)."]}